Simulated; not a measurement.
{"property": "XPS core-level shifts at a defect", "host": "bulk 2H-WSe₂", "formula": "WSe2", "space_group": "P6_3/mmc", "defect": "Cl on a site of Se next to Re on a site of W", "symbol": "Cl_Se–Re_W(0)", "charge": 0, "series": ["Core-level shifts of Re in bulk 2H-WSe₂", "Core-level shifts of Cl in bulk 2H-WSe₂", "Core-level shifts of the host's atoms around a guest on a site of Se next to Re on a site of W in bulk 2H-WSe₂"], "method": "Every value is calculated by DFT, and not measured, in the plane-wave PAW program VASP 6.6.1. The cell has 120 sites, on the measured lattice (Schutte et al., Journal of Solid State Chemistry, 1987, doi:10.1016/0022-4596(87)90057-0), with one mean-value k-point, a cutoff of 320 eV and the PAW files Cl_GW, Re_pv, Se_GW and W_sv. The start is the lowest state of this charge in an earlier search of many sites, shapes and spins, in r²SCAN and HSE06. Its relaxation is in the meta-GGA r²SCAN, as a closed shell. That state's bonds, charges and core levels are used to choose at most three atoms, within 5.5 Å of the defect. On that structure, r²SCAN, the screened hybrid HSE06 and the GGA PBEsol give each one's binding energy as the difference of two total energies (ΔSCF), without and with a whole core hole. Its electron leaves the cell, the valence electrons relax, and the atoms and the other core electrons are held. The hole has no spin, and there is no spin–orbit coupling. Such an energy holds a constant of the PAW file, so only its shift is given, from a reference in the same supercell. Our own code aligns each cell with the perfect one by its far atoms' core levels, and takes out the potential of a charged defect's images, as Kumagai and Oba's point charges (Phys. Rev. B 89, 195205) in the crystal's calculated static permittivity. Bader charges are from critic2, with the smooth valence density summed in the whole density's basins, so they can differ from all-electron ones. The warm-ups start from neutral atoms' density, which in a charged cell draws a harmless warning from VASP's mixer (BRMIX).", "definitions": "A positive shift is to a higher binding energy. It's that between two peaks of one sample, with one Fermi level, in the limit of few defects. A defect that moves the Fermi level also moves all the peaks together, which isn't counted. A charged defect's own potential is counted, with no screening by free carriers or by a nearby defect of the other sign. The initial-state part is from the Kohn–Sham core level in the ground state, and the screening part is the rest, which is negative where the electrons screen the hole better than at the reference. The final state is the one that an SCF with a closed shell reached, and there are no satellites, widths or intensities. Few atoms lie beside a dilute defect, so a shift doesn't show that its peak could be seen. A small v is a vacancy.", "lab_check": "This method missed its lab check, whose mark was a mean miss of 25%. On 36 shifts of a host's atom with one or two known bonds changed, r²SCAN's mean miss was 0.63 eV, or 56% of the measured shifts' mean size (59% in HSE06 and 52% in PBEsol). Of the 34 that were measured at 0.3 eV or more, it gave 33 the right sign and 1 almost no shift, but it gave the smaller shift of Si–H in silicon the wrong sign. All are lines of O, C, Si, Ge or As, so no metal's line was checked, and none was measured at a lone defect in a bulk crystal. They are of the same bond at a surface, at an interface or in a film, where its strain, screening and charge differ. Our shift was too large in 13 of the 14 where our defect was charged (mostly O–H), and too small in 15 of the 22 where it was neutral. On 6 shifts between two forms of a guest, mostly in heavily doped or implanted samples, r²SCAN's mean miss was 2.55 eV (89%), with every sign right. Most of that miss is from two shifts in SiO₂ between forms of opposite charge, which it made about 2.5 times too large.", "known_error": "In our tests in r²SCAN, a cell about twice as large moved 35 shifts at 16 charged defects by a mean 0.02 eV (1.5% of their mean size) and at most 0.08, and 12 shifts at 6 neutral ones by a mean 0.04 eV (6%) and at most 0.15, at a deep defect in silicon. A cutoff of 600 eV with harder PAW files for the light elements moved 20 shifts by a mean 0.01 eV (0.7%). Like atoms' core levels in the perfect cells differ by up to 0.04 eV, and mostly by under 0.01, so a shift of under 0.1 eV means little. Searching 61 defects again, with three times the random moves, found a lower state at 7 of their 183 stable charges (4%).", "notes": ["Re's PAW file holds its 5s shell frozen. It wasn't tested, but in our tests on gas molecules such files made Hf's, Ta's and Pt's 4f shifts 20, 16 and 3% larger than all-electron ΔSCF's in PySCF."], "lines": [{"line": "Re 4f", "atom": "Re1", "which": "the defect's own Re", "neighbours_in_r²SCAN": "5 Se at 2.44 to 2.51 Å and 1 Cl at 3.15 Å", "Bader_charge_in_r²SCAN_e": 0.53, "against": "the line of Re_W(+1) in the same crystal", "shift_eV": {"r²SCAN": -1.38, "PBEsol": -1.3}, "no_value": {"HSE06": "With the core hole, the electrons didn't pass our tests of convergence."}, "agreement_between_methods": "The two methods agree on the sign. They span 0.08 eV, or 6% of their mean size.", "parts_in_r²SCAN_eV": {"initial_state": -1.38, "screening": 0.0}, "alignment_and_images_included_in_r²SCAN_eV": -0.26, "reference_sites_in_r²SCAN": [{"neighbours": "6 Se at 2.51 Å", "Bader_charge_e": 0.58}]}, {"line": "Cl 2p", "atom": "Cl2", "which": "the defect's own Cl", "neighbours_in_r²SCAN": "2 W at 2.50 Å, 2 Se at 3.05 Å and 1 Re at 3.15 Å", "Bader_charge_in_r²SCAN_e": -0.58, "against": "the line of Cl_Se(+1) in the same crystal", "shift_eV": {"r²SCAN": -2.03, "HSE06": -2.09, "PBEsol": -1.95}, "agreement_between_methods": "The three methods agree on the sign. They span 0.14 eV, or 7% of their mean size.", "parts_in_r²SCAN_eV": {"initial_state": -2.03, "screening": 0.0}, "alignment_and_images_included_in_r²SCAN_eV": -0.28, "reference_sites_in_r²SCAN": [{"neighbours": "3 W at 2.47 Å", "Bader_charge_e": -0.56}]}, {"line": "Se 3d", "atom": "Se3", "which": "the Se whose bonds the defect changes most, or one of several such, which is on or near a site of its own, 2.4 Å from the nearest part of the defect", "neighbours_in_r²SCAN": "1 Re at 2.44 Å and 2 W at 2.52 Å", "Bader_charge_in_r²SCAN_e": -0.5, "against": "the line of Se in the perfect crystal", "shift_eV": {"r²SCAN": 0.14, "HSE06": 0.12, "PBEsol": 0.12}, "agreement_between_methods": "The three methods agree on the sign. They span 0.02 eV, or 16% of their mean size.", "parts_in_r²SCAN_eV": {"initial_state": 0.13, "screening": 0.01}, "alignment_and_images_included_in_r²SCAN_eV": -0.04, "reference_sites_in_r²SCAN": [{"neighbours": "3 W at 2.52 Å", "Bader_charge_e": -0.54}]}], "structure_in_r²SCAN": {"shape": "One Re lies on a 6-fold site of W, with 5 Se at 2.44 to 2.51 Å and 1 Cl at 3.15 Å. One Cl lies 0.39 Å from a 3-fold site of Se, with 2 W at 2.50 Å, 2 Se at 3.05 Å and 1 Re at 3.15 Å. Those two atoms are 3.15 Å apart.", "largest_force_eV_per_Å": 0.03, "triplet_above_the_closed_shell_at_this_structure_and_k_point_eV": 0.51, "nearest_and_most_shifted_atoms": {"columns": "atom, x, y and z (Å from the defect's middle), Bader charge (e), and initial-state shift (eV; Cl 2p, Re 4f, Se 3d and W 4f) from its own site in the perfect crystal, or for one of the defect's own atoms from its reference", "rows": ["Re1 -1.021 -0.591 -1.047 +0.53 -1.38", "Cl2 1.021 0.591 1.047 -0.58 -2.03", "Se3 0.708 0.409 -2.458 -0.50 +0.13", "Se4 -0.904 -2.486 -2.591 -0.46 +0.02", "Se5 -2.604 0.461 -2.590 -0.46 +0.02", "W6 0.755 2.282 -0.776 +1.14 +0.22", "W7 2.353 -0.487 -0.776 +1.13 +0.22", "Se8 -0.895 -2.331 0.753 -0.48 +0.04", "Se9 -2.466 0.389 0.752 -0.48 +0.04", "Se10 4.057 0.432 0.847 -0.51 +0.03", "Se11 2.403 3.299 0.846 -0.51 +0.03", "W12 -2.531 -3.372 -0.881 +1.09 -0.02", "W13 -4.186 -0.505 -0.881 +1.09 -0.02", "W14 0.728 -3.354 -0.851 +1.10 +0.04", "W15 -2.541 2.308 -0.851 +1.10 +0.04", "Se16 -0.912 3.247 0.849 -0.54 +0.00", "Se17 2.387 -2.377 -2.474 -0.54 +0.07", "Se18 -0.865 3.256 -2.473 -0.54 +0.07", "Se19 2.354 3.250 -2.475 -0.53 +0.09", "Se20 3.993 0.413 -2.475 -0.53 +0.09", "W21 4.019 -3.354 -0.812 +1.09 +0.06"]}, "references": {"Cl_Se(+1)": "One Cl lies on a 3-fold site of Se, with 3 W at 2.47 Å.", "Re_W(+1)": "One Re lies on a 6-fold site of W, with 6 Se at 2.51 Å."}, "primitive_cell_Å": ["3.2820 0.0000 0.0000", "-1.6410 2.8423 0.0000", "0.0000 0.0000 12.9600"], "supercell_matrix": [[0, -4, 0], [1, 0, 1], [-5, -3, 0]], "nearest_image_Å": 13.1}, "run_times": ["r²SCAN relaxation in VASP, with core levels and a triplet's single point, 3 runs (120 atoms): 576 to 728 s each on 16 vCPUs (AMD EPYC).", "r²SCAN relaxation of the perfect cell in VASP, with core levels (120 atoms): 341 s on 16 vCPUs (AMD EPYC).", "r²SCAN single point in VASP, and its Bader charges in critic2, 4 runs (120 atoms): 173 to 231 s each on 16 vCPUs (AMD EPYC, Intel Xeon).", "r²SCAN single points without a core hole and with each, in VASP, from a semilocal warm-up, 4 runs (120 atoms): 311 to 852 s each on 16 vCPUs (AMD EPYC, Intel Xeon).", "HSE06 single point without a core hole, in VASP, from a semilocal warm-up, 4 runs (120 atoms): 880 to 1,504 s each on 16 vCPUs (AMD EPYC).", "HSE06 single point with a core hole, in VASP, from a semilocal warm-up, 6 runs (120 atoms): 812 to 17,772 s each on 16 vCPUs (AMD EPYC).", "PBEsol single points without a core hole and with each, in VASP, from a semilocal warm-up, 4 runs (120 atoms): 219 to 616 s each on 16 vCPUs (AMD EPYC).", "PBEsol single point without a core hole, in VASP, from a semilocal warm-up (120 atoms): 109 s on 16 vCPUs (AMD EPYC)."]}